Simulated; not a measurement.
{"formula": "CaY2ZrO6", "space_group": "R3", "property": "point defect", "of": {"defect": "O vacancy", "site": ["O", "9b", 0.0586, 0.6748, 0.2741]}, "method": {"name": "DD-RSH-CAM supercell at one k-point, with the atoms held where r²SCAN left them after a search in PBEsol, and corrected for its size", "program": "VASP 6.6.1, with our DFT code for the band gap and the permittivities, and pydefect 0.10.1 for the correction", "known_error": "Seven anion vacancies' levels were 0.2 eV from measured ones on average."}, "notes": ["The remaining notes are on the crystal's structure and ground state.", "The gap in r²SCAN is typically 20 to 30% too narrow, by our tests."], "caution": "Some of these results are doubtful; see the notes after them.", "structure": {"cell": {"a": 5.707, "c": 14.949}, "sites": [["Ca", "3a", 0, 0, 0], ["Y", "3a", 0, 0, 0.2188], ["Y", "3a", 0, 0, 0.7207], ["Zr", "3a", 0, 0, 0.5086], ["O", "9b", 0.01, 0.3697, 0.7807], ["O", "9b", 0.0586, 0.6748, 0.2741]], "relaxed_in": "r²SCAN", "starting_structure": "a calculated one from the Alexandria database"}, "values": {"host_band_gap_eV": 7.58, "stable_charges": [2, 1, 0, -1, -2], "further_charges_may_be_stable": true, "transition_levels": [{"charges": "+2/+1", "above_valence_band_eV": 4.24, "below_conduction_band_eV": 3.34}, {"charges": "+1/0", "above_valence_band_eV": 5.37, "below_conduction_band_eV": 2.22}, {"charges": "0/-1", "above_valence_band_eV": 6.78, "below_conduction_band_eV": 0.8}, {"charges": "-1/-2", "above_valence_band_eV": 7.11, "below_conduction_band_eV": 0.47}]}, "ground_state": {"method": "r²SCAN", "program": "our DFT code", "energy_above_hull_meV_per_atom": 43, "magnetic_order": "none"}, "notes_on_the_results": {"notes": ["Charges from +2 to −4 were calculated, in a supercell of 60 atoms whose images lie 10.0 Å apart. There, at one mean-value k-point, away from Γ, VASP relaxed 19 defect structures with PBEsol, and then, with r²SCAN, the best at each charge that the defect held. A relaxation stops, often at its first step in the second functional, once it is predicted to gain under 4 meV more in the first or 8 meV in the second, and that gain is counted. One that runs out of steps may have up to 50 meV left. The size correction (after Kumagai and Oba) uses a static permittivity of 14.8 to 15.3 by axis. Of two sites it is on the one that is lowest at a charge of +2, by 0.44 eV in PBEsol. Its other charges were started only there, and on another site its levels may differ.", "VASP then ran DD-RSH-CAM on seven of the defect's structures and on the perfect cell, with the atoms held. Those are the states that were stable in r²SCAN or might become so, and the hybrid hasn't tested any other charge. The valence-band top is the perfect cell's highest level, moved by r²SCAN's step from its k-point to the true top, and the gap of 7.6 eV is DD-RSH-CAM's by our DFT code. DD-RSH-CAM's share of exact exchange falls from 100% at short range to 26% at long range, which is the inverse of the crystal's electronic permittivity, and is half way between at 0.3 Å. Where a band edge is made of d levels whose shell isn't full, DD-RSH-CAM's gap can be far too wide: by 1 to 3 eV in the monoxides from MnO to NiO (Liu et al., 2020, J. Phys.: Condens. Matter 32, 015502). In our tests it is 0.7 eV too wide in TiO₂, whose shell is empty, and in LiCoO₂, whose cobalt has no moment, it is 6.5 eV where HSE06 gives 4.2.", "The study in r²SCAN has these doubts. A charge more negative than −2 would be unusual for this defect, and isn't counted. Whether a charge more negative than −2 is stable isn't known, since that turns on an energy that this method can't give. The hybrid ran only on its structures, so a level beside a charge of −3 isn't settled here either.", "As the Fermi level rises through the gap, the defect's charge seems to go from +2 to +1, then 0, then −1, then −2, then −3. (+2/+1) lies 4.24 eV above the valence-band top and 3.34 eV below the conduction-band bottom. (+1/0) lies 5.37 eV above the valence-band top and 2.22 eV below the conduction-band bottom. (0/−1) lies 6.78 eV above the valence-band top and 0.80 eV below the conduction-band bottom. (−1/−2) lies 7.11 eV above the valence-band top and 0.47 eV below the conduction-band bottom. (−2/−3) isn't settled, and came out 7.27 eV above the valence-band top and 0.32 eV below the conduction-band bottom.", "Counting from the valence-band top, the study from r²SCAN's energies, in HSE06's gap of 6.2 eV, has (+2/+1) at 3.27 eV; (+1/0) at 4.43 eV; (0/−1) at 5.62 eV; (−1/−2) at 5.92 eV; (−2/−3) at 6.09 eV. That puts (+2/+1) 2.96 eV, (+1/0) 1.79 eV, (0/−1) 0.61 eV, (−1/−2) 0.31 eV and (−2/−3) 0.14 eV below HSE06's conduction-band bottom. Not all of that study's levels are settled.", "At a charge of +2, its nearest Zr (at first 2.17 Å away) moves about 0.2 Å outwards, its 2 nearest Y (at first 2.20 to 2.32 Å away) move about 0.2 Å outwards, and its nearest Ca (at first 2.29 Å away) moves about 0.15 Å outwards. At a charge of +1, with one unpaired electron and 62% of the atoms' spin on two Y and one Zr, its nearest Zr (at first 2.17 Å away) moves about 0.1 Å outwards, its 2 nearest Y (at first 2.20 to 2.32 Å away) move about 0.1 Å outwards, and its nearest Ca (at first 2.29 Å away) moves about 0.05 Å outwards. At a charge of 0, its nearest Zr (at first 2.17 Å away) moves about 0.05 Å outwards, its 2 nearest Y (at first 2.20 to 2.32 Å away) move about 0.05 Å outwards, and its nearest Ca (at first 2.29 Å away) moves by under 0.05 Å on average. At a charge of −1, with one unpaired electron and 56% of the atoms' spin on one Zr, its nearest Zr (at first 2.17 Å away) moves about 0.1 Å inwards, its 2 nearest Y (at first 2.20 to 2.32 Å away) move by under 0.05 Å on average, and its nearest Ca (at first 2.29 Å away) moves by under 0.05 Å on average. At a charge of −2, its nearest Zr (at first 2.17 Å away) moves about 0.15 Å inwards, its 2 nearest Y (at first 2.20 to 2.32 Å away) move by under 0.05 Å on average, and its nearest Ca (at first 2.29 Å away) moves about 0.1 Å inwards.", "At a charge of +1, DD-RSH-CAM leaves a force of 0.7 eV/Å, net of any in the perfect cell, on an atom, so that state might gain up to some tenths of an eV by relaxing.", "At a charge of −3 the defect has more electrons than its kind usually holds. The extra electrons may be trapped on the host's atoms beside it, and no run shows whether they would be lower if trapped far away.", "In r²SCAN another spin lay about as low at a charge of −2. The hybrid wasn't run with that spin, so such a charge may be more stable than it seems here.", "In the study in r²SCAN, the last electron at a charge of −1 and −2 is bound hardly more deeply, if at all, than one that traps itself in the perfect crystal, which gains 0.60 eV with its self-interaction avoided. So it may belong or pass to the host, and those charges may not be stable."]}, "run_times": {"this_property": ["Our DFT code, r²SCAN DFPT permittivity and Born charges with their ground state (10 atoms, 4×4×4 k-mesh, further k-points of its own for the field's response): 9 s on 16 vCPUs (AMD EPYC).", "Our DFT code, RPA@r²SCAN dielectric matrix at one q-point with its ground state (10 atoms, 4 k-points, 1,262 empty bands, 150 eV screening cutoff): 5 s on 16 vCPUs (AMD EPYC).", "Our DFT code, DD-RSH-CAM single point (10 atoms, 50 k-points): 28 s on 16 vCPUs (Intel Xeon).", "Our DFT code, DD-RSH-CAM's screened stand-in single point with band energies (10 atoms, 50 k-points, bands at 6 k-points): 65 s on 16 vCPUs (Intel Xeon).", "Our DFT code, r²SCAN single point (10 atoms, 4×4×4 k-mesh): 6 s on 4 vCPUs (AMD EPYC).", "Our DFT code, HSE06 single point with band energies (10 atoms, 50 k-points, bands at 6 k-points): 74 s on 16 vCPUs (AMD EPYC).", "Our DFT code, r²SCAN single point with band energies (10 atoms, 5×5×5 k-mesh, bands at 4 k-points): 5 s on 4 vCPUs (AMD EPYC).", "Our DFT code, r²SCAN DFPT Γ-point phonons, permittivity and Born charges with their ground state (10 atoms, 4×4×4 k-mesh, further k-points of its own for the field's response): 19 s on 16 vCPUs (AMD EPYC).", "pydefect, finite-size charge corrections, 30 runs: 2 to 3 s each on 4 vCPUs, summing to 65 s.", "Its runs, timed or not, include those on the perfect crystal, and the semilocal search for the defect's structures."]}}